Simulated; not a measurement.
{"material": "amorphous SiO₂/largely crystalline HfO₂ with an oxide layer of 75% Ta and 25% P", "family": "dipole layers between amorphous silica and largely crystalline hafnia", "design": {"dopant": "Ta", "codopant": "P", "share": 25}, "added_cations_1e14_per_cm2": {"P": 1.81, "Ta": 5.44}, "method": "Learned potentials made this structure. NEP89 quenched the two films, and PET-MAD relaxed them, and then, with every mass set to 25 u, melted the middle of the stack at 5000 K, held it at 3200 K for 4.5 ps, cooled it to 1400 K in 9 ps and then to 100 K, and relaxed it. r²SCAN at 500 eV (PAW, Γ point, dipole correction) then relaxed it for up to 12 steps, towards 0.12 eV/Å. Atoms tagged 0 stayed where the potentials put them, and those tagged 2 moved as one body. The undoped stacks' and crystalline oxides' values were calculated beforehand in the DFT code, with the same PAW files. A threshold shift is the vacuum step of a blank, which is the same stack with a layer of HfO₂, less this stack's. In trials with P alone, no chain of bonds joined the silica to the hafnia in 3 of 16 cells. The shift of such a cell is that of two separate faces with the oxide between them, and not of a bonded gate stack.", "check_against_measurements": "This method missed its check: for six elements, differences between mean shifts were 0.32 V off, where 0.25 was allowed and predicting no change gives 0.44. That supports a large change's direction, and not its size. The other quantities are unchecked.", "limits": "There is no silicon channel, gate metal or fixed charge, and the layer was put at the interface by hand. The potentials have no explicit long-range electrostatics. PET-MAD's energies favour large dipoles more than r²SCAN's do, so it probably exaggerates differences between layers. The slab's free faces can set its gap. The melt's height is fixed by an assumed volume for each oxide, which the added thickness mostly repeats.", "note": "This is one small glass. Its step scatters from glass to glass by 0.6 to 1.2 V, depending on the layer, so only the mean of many is a prediction. A state's shares are as the DFT code divides it among the atoms, and another division would give other shares.", "zero_of_the_shifts": "The blank only adds HfO₂ to HfO₂, which should shift nothing, yet its vacuum step lies 0.26 ± 0.05 V from that of the stack with no layer, for an unknown cause. So the zero of these shifts is unsure by about that much, and those from the blank were mostly more negative than the measured ones. This layer's mean shift is negative from the blank and positive from the stack with no layer, so the calculation doesn't show which way it moves a threshold.", "threshold_shift_of_all_cells_V": {"mean": -0.209, "standard_error": 0.077, "cells": 125, "mean_from_the_stack_with_no_layer": 0.042}, "r2SCAN": {"vacuum_step_hafnia_less_silica_eV": -1.835, "slab_gap_eV": 3.512, "highest_filled_state_shares": {"O": 0.94, "Si": 0.0, "Hf": 0.06, "Ta": 0.01, "P": 0.0}, "lowest_empty_state_shares": {"O": 0.34, "Si": 0.0, "Hf": 0.22, "Ta": 0.43, "P": 0.0}, "threshold_shift_V": 0.374, "largest_force_left_eV_per_angstrom": 0.342, "dopants": {"P": {"effective_coordination_number": 3.96, "oxygen_bond_angstrom": 1.546, "share_of_its_oxygens_on_Si": 0.12, "share_of_its_oxygens_on_Hf": 0.5}, "Ta": {"effective_coordination_number": 4.94, "oxygen_bond_angstrom": 1.949, "share_of_its_oxygens_on_Si": 0.07, "share_of_its_oxygens_on_Hf": 0.74}}, "Si_O_Si_bridges": 46, "oxygens_on_one_Si": 4, "O_O_bonds": 0}, "structure_from_the_learned_potentials": {"cell_angstrom": [10.5, 10.5, 30.0], "elements": "O Si O O O O O O O O O O O Si Si Si O O Si Si O O O O Si Si O Si Si O Si O Si O O O O Si O Si Si O O O Si O O O O O Si O O O O O O O Si O Si O Si O O Si Si Si Si O O O Hf O O Hf Hf O O O O O O O O O O O O Hf O O O Hf O Hf O O O O O O Hf O Hf O O Hf Hf Hf O O Hf O O O Hf Hf O O O O Hf O Hf Hf O Hf O Hf O Hf O O Hf Hf O O O Hf O O O Hf Ta O O P Ta O O O O O O O Ta O Ta O P O O O Ta O O Ta O O O O", "tags": "0110011100010000110011011111000110010011100000101001011000011110001100111112112222211121222111121121222111221121222211221121212211222112221112121111111111111111111111111111", "positions_angstrom": [[9.02, 7.674, 6.099], [8.364, 7.638, 12.177], [3.368, 6.871, 10.661], [6.569, 7.898, 8.708], [5.704, 0.952, 7.75], [3.475, 8.848, 12.362], [7.452, 6.318, 12.34], [2.703, 1.902, 9.354], [7.184, 9.766, 6.161], [5.627, 4.313, 5.532], [6.888, 3.154, 7.417], [1.166, 2.882, 11.141], [9.786, 10.264, 6.058], [10.114, 6.482, 6.437], [3.222, 9.884, 6.379], [6.782, 3.162, 5.789], [9.893, 7.397, 12.629], [2.039, 6.756, 12.936], [4.653, 4.762, 6.798], [9.652, 3.538, 6.073], [5.74, 5.965, 10.416], [0.84, 6.59, 10.584], [3.261, 10.345, 7.931], [5.847, 2.322, 9.79], [5.961, 5.763, 12.002], [2.197, 6.225, 9.77], [2.034, 10.076, 10.389], [0.624, 6.438, 12.19], [9.175, 4.836, 8.695], [6.327, 1.685, 5.298], [5.993, 0.391, 6.226], [6.993, 10.348, 10.05], [3.187, 10.218, 11.571], [0.166, 2.249, 5.932], [3.303, 5.57, 6.374], [9.769, 4.369, 10.08], [5.41, 5.811, 7.764], [2.508, 6.942, 6.791], [4.494, 0.074, 10.669], [4.988, 2.89, 12.477], [7.637, 8.974, 9.397], [2.224, 7.022, 8.383], [3.272, 8.268, 6.298], [9.987, 6.098, 8.029], [8.67, 9.215, 6.589], [1.891, 0.118, 5.757], [8.317, 8.223, 10.675], [4.352, 3.371, 7.635], [5.937, 1.59, 12.113], [10.084, 5.055, 5.626], [0.534, 0.724, 6.461], [9.212, 2.822, 12.112], [1.067, 7.062, 6.079], [2.827, 0.746, 12.759], [5.889, 4.233, 12.468], [8.748, 9.251, 8.211], [8.274, 3.358, 5.217], [9.363, 3.619, 7.656], [5.638, 2.512, 8.223], [3.781, 3.181, 11.406], [5.88, 0.901, 10.634], [4.793, 6.595, 12.794], [10.322, 3.723, 11.428], [4.597, 10.316, 5.658], [0.81, 0.624, 8.09], [6.348, 6.304, 8.964], [2.55, 3.151, 10.359], [3.426, 7.256, 12.224], [2.168, 0.381, 8.98], [7.698, 5.417, 8.959], [0.815, 1.942, 14.044], [2.424, 4.614, 9.62], [0.147, 7.199, 18.29], [5.355, 0.961, 19.15], [7.525, 8.552, 21.065], [1.97, 0.658, 24.35], [1.931, 10.204, 20.679], [8.739, 8.694, 18.696], [3.719, 7.057, 24.782], [3.719, 9.864, 24.723], [7.218, 9.866, 24.73], [7.221, 1.807, 24.781], [3.72, 4.615, 24.728], [7.369, 2.733, 14.366], [7.008, 5.952, 20.59], [7.242, 0.598, 20.799], [8.959, 4.661, 22.774], [8.887, 3.158, 19.278], [8.968, 7.383, 22.966], [8.968, 0.661, 24.353], [5.468, 9.909, 22.769], [7.185, 3.423, 21.175], [8.869, 1.429, 15.884], [5.262, 10.186, 20.618], [1.568, 8.76, 19.072], [1.97, 5.909, 24.355], [1.628, 6.217, 17.181], [7.271, 0.58, 17.382], [8.958, 9.91, 22.768], [9.579, 6.166, 16.75], [7.217, 4.617, 24.736], [5.468, 4.661, 22.773], [5.47, 0.66, 24.354], [3.74, 3.551, 21.166], [5.448, 4.561, 20.698], [5.551, 8.373, 19.387], [3.719, 1.805, 24.78], [0.22, 3.246, 23.254], [6.017, 4.584, 17.255], [3.373, 7.611, 19.236], [1.967, 4.657, 22.772], [2.666, 0.391, 15.748], [3.721, 8.495, 23.252], [1.97, 2.13, 22.963], [5.47, 7.382, 22.969], [1.967, 9.906, 22.767], [9.365, 2.417, 14.017], [8.808, 4.648, 20.624], [0.217, 9.865, 24.72], [0.22, 7.057, 24.78], [0.263, 3.853, 20.939], [0.166, 8.889, 21.185], [0.22, 8.494, 23.25], [0.045, 3.937, 17.34], [7.219, 3.25, 23.257], [0.177, 2.245, 19.037], [7.221, 7.059, 24.783], [3.72, 3.246, 23.254], [3.625, 0.614, 21.141], [7.11, 1.76, 19.185], [0.221, 1.806, 24.779], [8.968, 5.911, 24.358], [5.472, 2.133, 22.968], [1.563, 6.396, 19.728], [9.03, 9.93, 20.653], [5.47, 5.91, 24.358], [8.97, 2.134, 22.966], [0.218, 4.615, 24.726], [4.284, 2.599, 13.913], [2.141, 4.706, 20.615], [4.028, 5.811, 19.97], [1.969, 7.38, 22.965], [3.448, 8.748, 17.489], [7.219, 8.5, 23.254], [2.044, 9.986, 17.395], [6.641, 6.415, 17.907], [1.992, 3.57, 18.862], [9.452, 4.664, 16.47], [6.843, 1.584, 15.682], [0.347, 1.01, 20.628], [0.266, 9.036, 17.022], [2.358, 3.296, 15.696], [9.704, 4.227, 15.028], [6.046, 3.675, 18.959], [2.344, 0.652, 18.789], [7.67, 8.675, 13.252], [2.589, 1.732, 14.434], [6.601, 10.459, 14.604], [2.252, 4.453, 17.139], [8.012, 4.202, 16.824], [7.994, 9.847, 14.198], [0.347, 1.007, 17.332], [4.049, 4.987, 17.145], [8.86, 0.36, 13.494], [7.263, 7.454, 19.356], [3.533, 8.612, 20.952], [5.638, 2.699, 16.506], [9.252, 10.424, 17.124], [9.238, 6.283, 19.49], [8.613, 9.324, 15.515], [9.068, 0.704, 18.958], [0.223, 4.908, 12.472]]}, "structure_after_r2SCAN": {"cell_angstrom": [10.5, 10.5, 30.0], "elements": "O Si O O O O O O O O O O O Si Si Si O O Si Si O O O O Si Si O Si Si O Si O Si O O O O Si O Si Si O O O Si O O O O O Si O O O O O O O Si O Si O Si O O Si Si Si Si O O O Hf O O Hf Hf O O O O O O O O O O O O Hf O O O Hf O Hf O O O O O O Hf O Hf O O Hf Hf Hf O O Hf O O O Hf Hf O O O O Hf O Hf Hf O Hf O Hf O Hf O O Hf Hf O O O Hf O O O Hf Ta O O P Ta O O O O O O O Ta O Ta O P O O O Ta O O Ta O O O O", "tags": "0110011100010000110011011111000110010011100000101001011000011110001100111112112222211121222111121121222111221121222211221121212211222112221112121111111111111111111111111111", "positions_angstrom": [[9.02, 7.674, 6.099], [8.35, 7.626, 12.187], [3.364, 6.785, 10.663], [6.569, 7.898, 8.708], [5.704, 0.952, 7.75], [3.501, 8.776, 12.31], [7.43, 6.317, 12.368], [2.726, 1.894, 9.329], [7.184, 9.766, 6.161], [5.627, 4.313, 5.532], [6.888, 3.154, 7.417], [1.217, 2.906, 11.127], [9.786, 10.264, 6.058], [10.114, 6.482, 6.437], [3.222, 9.884, 6.379], [6.782, 3.162, 5.789], [9.885, 7.378, 12.617], [2.019, 6.714, 12.93], [4.653, 4.762, 6.798], [9.652, 3.538, 6.073], [5.75, 5.949, 10.421], [0.836, 6.541, 10.584], [3.261, 10.345, 7.931], [5.864, 2.312, 9.787], [5.956, 5.73, 12.008], [2.187, 6.192, 9.751], [2.034, 10.094, 10.405], [0.603, 6.395, 12.188], [9.175, 4.836, 8.695], [6.327, 1.685, 5.298], [5.993, 0.391, 6.226], [6.992, 10.339, 10.058], [3.2, 10.173, 11.582], [0.166, 2.249, 5.932], [3.303, 5.57, 6.374], [9.777, 4.372, 10.072], [5.41, 5.811, 7.764], [2.508, 6.942, 6.791], [4.49, 0.073, 10.677], [4.959, 2.875, 12.478], [7.637, 8.97, 9.4], [2.224, 7.022, 8.383], [3.272, 8.268, 6.298], [9.987, 6.098, 8.029], [8.67, 9.215, 6.589], [1.891, 0.118, 5.757], [8.297, 8.207, 10.683], [4.352, 3.371, 7.635], [5.912, 1.577, 12.123], [10.084, 5.055, 5.626], [0.534, 0.724, 6.461], [9.299, 2.691, 12.014], [1.067, 7.062, 6.079], [2.876, 0.609, 12.858], [5.885, 4.204, 12.5], [8.748, 9.251, 8.211], [8.274, 3.358, 5.217], [9.363, 3.619, 7.656], [5.638, 2.512, 8.223], [3.809, 3.189, 11.361], [5.879, 0.896, 10.637], [4.771, 6.53, 12.809], [10.347, 3.698, 11.391], [4.597, 10.316, 5.658], [0.81, 0.624, 8.09], [6.348, 6.304, 8.964], [2.581, 3.154, 10.315], [3.415, 7.188, 12.218], [2.168, 0.381, 8.98], [7.698, 5.417, 8.959], [1.018, 1.994, 14.12], [2.429, 4.594, 9.544], [0.134, 6.617, 18.414], [5.613, 0.123, 19.233], [7.522, 7.747, 21.213], [2.074, -0.229, 24.442], [2.062, 9.261, 20.773], [8.872, 7.813, 18.999], [3.823, 6.17, 24.874], [3.823, 8.977, 24.814], [7.322, 8.979, 24.822], [7.325, 0.92, 24.872], [3.824, 3.728, 24.819], [7.523, 2.626, 14.23], [7.129, 5.086, 20.72], [7.436, -0.225, 20.938], [9.064, 3.774, 22.866], [9.084, 2.398, 19.357], [9.072, 6.496, 23.058], [9.073, -0.226, 24.444], [5.572, 9.022, 22.86], [7.264, 2.537, 21.205], [9.153, 1.306, 15.756], [5.45, 9.315, 20.678], [1.705, 7.93, 19.094], [2.074, 5.022, 24.446], [1.438, 5.829, 17.0], [7.585, 0.602, 17.403], [9.063, 9.023, 22.86], [9.304, 5.744, 16.954], [7.322, 3.73, 24.828], [5.573, 3.774, 22.865], [5.575, -0.227, 24.446], [3.819, 2.689, 21.235], [5.507, 3.764, 20.816], [5.642, 7.546, 19.469], [3.823, 0.918, 24.872], [0.324, 2.359, 23.346], [5.764, 4.103, 17.438], [3.511, 6.781, 19.159], [2.071, 3.77, 22.864], [2.648, 0.049, 15.85], [3.826, 7.608, 23.343], [2.074, 1.243, 23.054], [5.574, 6.495, 23.061], [2.071, 9.019, 22.859], [9.52, 2.29, 13.907], [8.938, 3.823, 20.72], [0.321, 8.978, 24.812], [0.324, 6.17, 24.872], [0.393, 2.97, 21.091], [0.273, 7.95, 21.261], [0.324, 7.607, 23.342], [0.022, 3.645, 17.395], [7.324, 2.364, 23.349], [0.411, 1.408, 19.393], [7.325, 6.172, 24.874], [3.824, 2.359, 23.346], [3.764, -0.301, 21.148], [7.282, 1.1, 19.443], [0.325, 0.919, 24.871], [9.072, 5.024, 24.449], [5.576, 1.246, 23.06], [1.724, 5.436, 19.443], [9.181, 9.11, 20.729], [5.575, 5.023, 24.45], [9.074, 1.247, 23.058], [0.322, 3.728, 24.817], [4.201, 2.595, 13.893], [2.292, 3.92, 20.719], [4.069, 5.096, 20.378], [2.074, 6.493, 23.056], [3.551, 8.244, 17.561], [7.323, 7.612, 23.346], [2.153, 9.455, 17.417], [6.744, 5.723, 18.036], [1.992, 2.844, 19.003], [9.36, 4.272, 16.546], [7.125, 1.722, 15.754], [0.382, 0.071, 20.902], [0.343, 8.755, 17.15], [2.563, 2.975, 16.063], [9.685, 4.028, 15.079], [6.009, 2.983, 19.003], [2.162, -0.03, 18.992], [7.682, 8.683, 13.267], [2.712, 1.538, 14.575], [6.872, 10.528, 14.734], [2.049, 4.12, 17.419], [7.953, 3.555, 16.819], [8.152, 9.832, 14.189], [0.481, 0.834, 17.388], [3.914, 4.903, 17.712], [9.031, 0.267, 13.389], [7.401, 6.628, 19.556], [3.583, 7.709, 20.98], [5.517, 2.513, 16.278], [9.45, 10.342, 17.019], [9.41, 5.466, 19.684], [8.867, 9.228, 15.424], [9.246, -0.116, 19.013], [0.167, 4.872, 12.48]]}, "run_times": ["melt and quench of 2 cells with the learned potential PET-MAD, 64 runs (172 atoms): 3,131 to 8,071 s each on 4 vCPUs (AMD EPYC).", "r²SCAN relaxation, 128 runs (172 atoms): 114 to 1,486 s each on 16 vCPUs (AMD EPYC, Intel Xeon).", "HSE06 single point, 4 runs (172 atoms): 612 to 1,026 s each on 16 vCPUs (AMD EPYC, Intel Xeon)."]}